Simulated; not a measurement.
{"formula": "MgCo4In6", "space_group": "I-42m", "property": "magnetic moments under pressure", "method": {"name": "r²SCAN, from cells of slightly less and more volume with the shape and atoms relaxed, at 0 K", "program": "dft", "known_error": "In our tests of r²SCAN on three strongly magnetic metals, the net moment's fall with pressure was within 12% of the measured one in two of them, but three times too small in YFe₂, and in 29 crystals whose d ln m/d ln V was 1 or more, another meta-GGA found no magnetic order in half, and typically differed by a factor of two in the rest."}, "notes": ["The remaining notes are on the crystal's structure and ground state.", "r²SCAN puts the magnetic metals Cr, Fe and Co too low in energy beside many of their compounds, so one that has been made can seem unstable, most of all where that element is among its competing phases.", "r²SCAN can give a metal moments that are too large, or that the real one lacks, and can choose the wrong order."], "caution": "Some of these results are doubtful; see the notes after them.", "values": {"log_moment_slope_with_log_volume": 0.86, "hydrostatic_bulk_modulus_GPa": 80.9}, "structure": {"cell": {"a": 6.669, "c": 9.625}, "sites": [["Mg", "2a", 0, 0, 0], ["Co", "8i", 0.1539, 0.1539, 0.4396], ["In", "4c", 0, 0.5, 0], ["In", "8i", 0.1762, 0.1762, 0.7255]], "relaxed_in": "r²SCAN", "starting_structure": "a calculated one from the Alexandria database"}, "ground_state": {"method": "r²SCAN", "program": "dft", "energy_above_hull_meV_per_atom": 65, "magnetic_order": "antiferromagnetic"}, "notes_on_the_results": {"notes": ["With 2% less and more volume (steps of 0.02 in ln V), and the shape and atoms relaxed, in the same magnetic order, the pressure changes by +1.70 and −1.54 GPa, which is a bulk modulus of 80.9 GPa. Each 1% of volume changes a by 0.33% and c by 0.34%.", "The integral of the spin density's size, which is 0.69 μB per atom, changes by −1.77% when squeezed and by +1.68% when stretched, so d ln m/d ln V is 0.86.", "Its elastic constants didn't settle whether the structure is mechanically stable, and these results are for it with its symmetry kept.", "The remaining notes are on the crystal's structure and ground state.", "In its magnetic order, a distortion strains the crystal by up to 0.6% and shifts atoms by up to 0.03 Å, which is averaged out in the structure that is given."]}, "run_times": {"this_property": ["r²SCAN relaxation in a fixed cell, 6 runs (22 atoms, 216 k-points, spin-polarised): from 79 s (2 steps) to 3.2 min (4 steps) on 16 vCPUs (Intel Xeon), summing to 14 min."]}}